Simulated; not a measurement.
{"formula": "Ca3Ni2Pd7", "space_group": "R-3m", "property": "altermagnetism and spin splitting", "method": {"name": "r²SCAN", "program": "dft", "known_error": "Its classing of a given order agreed with a second analysis for all 137 antiferromagnets in our tests, so it is as sure as the calculated order and structure."}, "notes": ["These values belong to the calculated collinear order, which may well not be the real one, and another order would have others.", "The remaining notes are on the crystal's structure and ground state.", "r²SCAN can give a metal moments that are too large, or that the real one lacks, and can choose the wrong order."], "caution": "The crystal's structure or ground state is in some doubt; see the notes after the results.", "structure": {"cell": {"a": 5.365, "c": 25.41}, "sites": [["Ca", "3a", 0, 0, 0], ["Ca", "6c", 0, 0, 0.1395], ["Ni", "6c", 0, 0, 0.333], ["Pd", "3b", 0, 0, 0.5], ["Pd", "18h", 0.1659, 0.8341, 0.2544]], "relaxed_in": "r²SCAN", "starting_structure": "a calculated one from the Open Quantum Materials Database"}, "values": {"is_altermagnet": false, "largest_spin_moment_within_a_sphere_μB": 0.78}, "ground_state": {"method": "r²SCAN", "program": "dft", "energy_above_hull_meV_per_atom": 64, "magnetic_order": "antiferromagnetic", "kind_of_order_is_decided_in_this_method": false}, "notes_on_the_results": {"notes": ["In the calculated order, spins are parallel out to 8.20 Å, and opposed in all of the Ni–Ni pairs at 8.49 Å and in all at 9.00 Å. The real crystal's pattern can be another.", "It isn't an altermagnet, since a translation takes one spin's atoms to the other's, which makes the two spins' bands the same at every k-point. None of the orders that were searched is one.", "The remaining notes are on the crystal's structure and ground state.", "The magnetic order is undecided, since the lowest states are too close to rank with confidence."]}}